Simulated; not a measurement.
{"formula": "Tl2BiScS4", "space_group": "P2/m", "property": "refractive index and optical absorption", "method": {"name": "r²SCAN+rVV10 by independent particles, moved to HSE06's gap, without excitons, local fields, phonons or spin–orbit coupling", "program": "dft", "known_error": "In our tests on 54 crystals with direct gaps over 1.2 eV, it missed the refractive index measured below the gap by 3% on average, while Abbe numbers were about a quarter too high, and absorption near the edge was often only half the measured."}, "notes": ["If p, d or f levels of Tl and Bi form a band edge, spin–orbit coupling mixes them, which can brighten a weak or forbidden transition, though not one that parity forbids, and can shrink the spread between polarisations.", "The onsets share the error of HSE06's gap. In our tests on 56 compounds of Tl, Pb or Bi, HSE06 without spin–orbit coupling missed the measured gap by 0.5 eV on average, and was usually too wide.", "The remaining notes are on the crystal's structure and ground state.", "Without spin–orbit coupling, the gap in r²SCAN+rVV10 of a compound of Pb, Bi or Po can be far wider than the real one, as it is in PbTe and Bi₂Te₃.", "With spin–orbit coupling a gap in r²SCAN+rVV10 is usually too narrow, so it needn't be nearer the real one than the gap without."], "caution": "Some of these results are doubtful; see the notes after them.", "structure": {"cell": {"a": 6.872, "b": 3.921, "c": 7.717, "beta": 106.79}, "sites": [["Tl", "1a", 0, 0, 0], ["Tl", "1e", 0.5, 0.5, 0], ["Bi", "1f", 0, 0.5, 0.5], ["Sc", "1g", 0.5, 0, 0.5], ["S", "2m", 0.2544, 0, 0.704], ["S", "2n", 0.2855, 0.5, 0.3057]], "relaxed_in": "r²SCAN+rVV10", "starting_structure": "a calculated one from the Alexandria database"}, "values": {"refractive_index_at_long_wavelengths": 3.17, "electronic_permittivity": 10.1, "refractive_index_at_589_nm": 3.8, "refractive_index_at_589_nm_by_polarisation": {"along b": 3.73, "at 20° from a": 3.72, "at 37° from c": 3.94}, "birefringence_at_long_wavelengths": 0.107, "birefringence_at_589_nm": 0.22, "abbe_number": null, "onset_of_direct_absorption_at_1_per_μm_eV": 1.87, "onset_above_band_gap_eV": 0.77, "onset_of_direct_absorption_at_10_per_μm_eV": 2.53, "direct_absorption_at_589_nm_per_μm": 3.4, "efficiency_of_an_ideal_solar_cell_0.5_μm_thick_by_direct_absorption_percent": 13.7}, "ground_state": {"method": "r²SCAN+rVV10", "program": "dft", "energy_above_hull_meV_per_atom": 15, "magnetic_order": "none"}, "notes_on_the_results": {"notes": ["Every transition is moved up by 0.22 eV, which makes the least direct gap 1.68 eV, as in HSE06. The band gap in HSE06 is 1.11 eV, and without phonons nothing is absorbed between the two.", "The transition across r²SCAN+rVV10's least direct gap, at Γ, is weak: its Kane energy 2|p|²/m is 0.76 eV, as a mean over polarisations. The first transition at that point whose mean Kane energy is 1 eV or more lies 0.48 eV higher.", "Some polarisation reaches 1 per μm at 1.75 eV, and at 2.04 eV all of them do, a spread of 0.29 eV. The first polarisation lies nearly perpendicular to the bc plane and the last at 4° from c, 81° apart.", "Up to 9 eV, the mean ε₂, smoothed by 0.1 eV, has a peak of 19 at 3.5 eV.", "Light of 589 nm lies above the direct gap, so the index there is the real part of a complex one, which we haven't tested and which can change fast with the wavelength. The mean index rises by 0.3776 from 656 to 486 nm, for an Abbe number of 7.4, which doesn't count, since the crystal absorbs at or near those wavelengths.", "Sunlight (AM1.5G) offers 44.1 mA/cm² above the band gap of 1.11 eV, of which a film 500 nm thick on a mirror, with no reflection at its front, absorbs 18.8 by direct transitions. With only the radiative loss of a perfect absorber with that gap, a film's efficiency would be 13.7%. With so indirect a gap a real film also absorbs with a phonon's help, as silicon does, and could be far more efficient.", "Spin–orbit coupling, which is left out, narrows the least direct gap by 0.52 eV, and may move the onsets by as much. The absorption at 589 nm could then be much stronger. A solar cell's efficiency could be far from this one."]}, "run_times": {"this_property": ["HSE06 single point with band energies (8 atoms, 80 k-points, bands at 5 k-points): 31 s on 16 vCPUs (Intel Xeon).", "r²SCAN+rVV10 single point with independent-particle optics (8 atoms, 168 k-points, 84-point k-mesh for the optics, 80 bands, k·p interpolation between the k-points): 59 s on 4 vCPUs (Intel Xeon).", "r²SCAN+rVV10 single point with independent-particle optics (8 atoms, 168 k-points, 1 k-point for the optics, 18 empty bands): 30 s on 4 vCPUs (Intel Xeon).", "Together these used 14 vCPU-minutes."]}}